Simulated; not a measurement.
{"formula": "TlBr", "space_group": "Pm-3m", "property": "the electronic and static permittivities, Born charges and optical vibrations at Γ", "method": {"name": "the dielectric response, starting from the crystal as relaxed in LDA", "program": "our DFT code", "run_in": "LDA", "as_run": ["Our DFT code calculated the response to a field and the vibrations at Γ by perturbation theory in LDA, for the relaxed crystal."], "by_quantity": ["birefringence: LDA, of the electrons alone, at long wavelengths; in size", "refractive index: LDA, of the electrons alone, at long wavelengths"], "in_general": "Perturbation theory gives the electronic permittivity and, except in most magnets, the Born charges. Where it can't take the ground state's functional, another stands in. Harmonic vibrations give the ions' part. Against measurements, r²SCAN's electronic permittivity was typically 5% off (HSE06's 2%), at worst 31% high or 66% low, and the top frequency 3%. Across 120 crystals, r²SCAN's static permittivity was typically 4% off below 20, and 21% above. Our DFT code gives the electrons' response and force constants. A repeat uses VASP. Our own scripts take slopes where runs give only forces or Berry phases, impose symmetry and sum rules, find the modes, and apply Gonze and Lee's formulas.", "caveats": ["In our tests r²SCAN's ε∞ was 7% above measurement in GaAs, but 29% in Cu₂O, whose band edge has d states."]}, "notes": ["Our DFT code calculated the response to a field and the vibrations at Γ by perturbation theory in LDA, for the relaxed crystal."], "caution": "Some of these results are doubtful; see the notes after them.", "values": {"electronic_permittivity": 7.2, "static_permittivity": 41.1, "refractive_index": 2.683, "birefringence": 0, "lowest_optical_vibration_at_Γ_in_cm⁻¹": 47, "highest_vibration_at_Γ_without_the_longitudinal_shift_in_cm⁻¹": 47, "highest_vibration_at_Γ_with_the_longitudinal_shift_in_cm⁻¹": 113}, "structure": {"cell": {"a": 3.839}, "sites": [["Tl", "1a", 0, 0, 0], ["Br", "1b", 0.5, 0.5, 0.5]], "relaxed_in": "LDA", "starting_structure": "a measured one from the Crystallography Open Database"}, "notes_on_the_results": {"notes": ["Electronic permittivity ε∞, with the ions held: 7.20. Well below the gap and above the vibrations, the mean gives a refractive index of 2.683. In LDA, whose gaps are usually too narrow, the least direct gap is only 1.36 eV, so the index and the figures that follow from it may be too large. In our tests r²SCAN's ε∞ was 7% above measurement in GaAs, but 29% in Cu₂O, whose band edge has d states.", "Born charges in e, as means over directions: Tl +2.24, Br −2.24.", "Static permittivity, with the ions free and the cell held: 41.1. The ions' part comes from the vibration at 47 cm⁻¹, whose kinetic energy is 72% Br and 28% Tl.", "Optical vibrations at Γ, without the longitudinal shift, in cm⁻¹: 47* (×3). Those marked * are infrared-active. With the field that a long polar wave brings, the highest frequency in any direction is 113 cm⁻¹."], "on_the_method": {"caveats": ["In LDA, whose gaps are usually too narrow, the least direct gap is only 1.36 eV, so the index and the figures that follow from it may be too large."]}}, "run_times": {"this_calculation": ["Our DFT code, LDA DFPT Γ-point phonons, permittivity and Born charges with their ground state (2 atoms, 500 k-points, 1,152-point non-uniform k-mesh for the field's response in a reduced basis): 17 s on 4 vCPUs (Intel Xeon)."]}}